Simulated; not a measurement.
{"formula": "Li3SbS3", "space_group": "Pna2_1", "property": "Raman spectrum", "method": {"name": "harmonic modes at Γ, from force constants, Born charges and Raman tensors by perturbation theory in r²SCAN, with Placzek's formula for a powder's areas at 532 nm and 300 K, off resonance", "program": "The DFT code, with our own scripts for the modes, their symmetries and their areas", "known_error": "In our tests on 40 insulators, half of 110 measured Raman lines were met within 1.4%, and nine in ten within 7%; the line of largest area was the one that is measured strongest in 8 of 10 crystals (whose spectra we took from memory), and no efficiency was set against a measured one."}, "notes": ["Strongest means of largest area. Widths aren't calculated, and a narrow line may stand taller.", "Only a few kinds of bond are examined in naming a mode's motion, so it may also stretch others.", "Stability away from Γ wasn't calculated.", "The values leave out spin–orbit coupling.", "The remaining notes are on the crystal's structure and ground state.", "The gap in r²SCAN is typically 20 to 30% too narrow, by our tests."], "caution": "Some of these results are doubtful; see the notes after them.", "structure": {"cell": {"a": 8.005, "b": 6.796, "c": 10.128}, "sites": [["Li", "4a", 0.06, 0.0436, 0], ["Li", "4a", 0.0888, 0.3458, 0.4585], ["Li", "4a", 0.2431, 0.3747, 0.1588], ["Sb", "4a", 0.2368, 0.3948, 0.7751], ["S", "4a", 0.0368, 0.1384, 0.2663], ["S", "4a", 0.1607, 0.696, 0.4583], ["S", "4a", 0.178, 0.7041, 0.0818]], "relaxed_in": "r²SCAN", "starting_structure": "a calculated one from the Materials Project"}, "values": {"lines_allowed_by_symmetry": 81, "strongest_line_cm-1": 339, "strongest_line_percent_of_area": 16, "strongest_line_efficiency_1e-9_per_cm_per_sr": 790, "total_efficiency_1e-9_per_cm_per_sr": 5100, "lines": [{"frequency_cm-1": 55, "symmetry": "A1", "area_percent_of_strongest": 32, "kinetic_energy_and_motion": "Sb 68%, S 28%"}, {"frequency_cm-1": 63, "symmetry": "A2", "area_percent_of_strongest": 3, "kinetic_energy_and_motion": "Sb 71%, S 21%"}, {"frequency_cm-1": 70, "symmetry": "A2", "area_percent_of_strongest": 6, "kinetic_energy_and_motion": "Sb 76%, S 22%"}, {"frequency_cm-1": 71, "symmetry": "A1", "area_percent_of_strongest": 7, "kinetic_energy_and_motion": "Sb 61%, S 33%"}, {"frequency_cm-1": 71, "symmetry": "B1", "area_percent_of_strongest": 5, "kinetic_energy_and_motion": "Sb 78%, S 20%"}, {"frequency_cm-1": 71, "symmetry": "B2", "area_percent_of_strongest": "<1", "kinetic_energy_and_motion": "Sb 61%, S 24%"}, {"frequency_cm-1": 75, "symmetry": "B1", "area_percent_of_strongest": 7, "kinetic_energy_and_motion": "Sb 57%, S 36%"}, {"frequency_cm-1": 79, "symmetry": "B2", "area_percent_of_strongest": 3, "kinetic_energy_and_motion": "Sb 71%, S 22%"}, {"frequency_cm-1": 86, "symmetry": "A1", "area_percent_of_strongest": 1, "kinetic_energy_and_motion": "S 71%"}, {"frequency_cm-1": 88, "symmetry": "A2", "area_percent_of_strongest": "<1", "kinetic_energy_and_motion": "S 43%, Sb 36%, Li 22%"}, {"frequency_cm-1": 94, "symmetry": "A2", "area_percent_of_strongest": 1, "kinetic_energy_and_motion": "Sb 46%, S 32%, Li 22%"}, {"frequency_cm-1": 99, "symmetry": "B1", "area_percent_of_strongest": 3, "kinetic_energy_and_motion": "S 73%"}, {"frequency_cm-1": 102, "symmetry": "B2", "area_percent_of_strongest": "<1", "kinetic_energy_and_motion": "S 61%, Sb 24%"}, {"frequency_cm-1": 103, "symmetry": "A1", "area_percent_of_strongest": 10, "kinetic_energy_and_motion": "S 79%, Li 18%"}, {"frequency_cm-1": 104, "symmetry": "A2", "area_percent_of_strongest": "<1", "kinetic_energy_and_motion": "S 60%, Li 40%; stretches Li–S"}, {"frequency_cm-1": 115, "symmetry": "B1", "area_percent_of_strongest": 14, "kinetic_energy_and_motion": "S 75%"}, {"frequency_cm-1": 120, "symmetry": "B2", "area_percent_of_strongest": "<1", "kinetic_energy_and_motion": "S 69%, Sb 20%"}, {"frequency_cm-1": 127, "symmetry": "A1", "area_percent_of_strongest": 4, "kinetic_energy_and_motion": "Li 69%, S 27%; stretches Li–S"}, {"frequency_cm-1": 128, "symmetry": "A2", "area_percent_of_strongest": "<1", "kinetic_energy_and_motion": "S 79%, Li 16%"}, {"frequency_cm-1": 131, "symmetry": "B1", "area_percent_of_strongest": "<1", "kinetic_energy_and_motion": "S 49%, Li 29%, Sb 22%"}, {"frequency_cm-1": 138, "symmetry": "B2", "area_percent_of_strongest": 4, "kinetic_energy_and_motion": "Li 53%, S 37%; stretches Li–S"}, {"frequency_cm-1": 144, "symmetry": "B1", "area_percent_of_strongest": "<1", "kinetic_energy_and_motion": "S 81%, Li 15%"}, {"frequency_cm-1": 153, "symmetry": "A1", "area_percent_of_strongest": 16, "kinetic_energy_and_motion": "S 51%, Li 27%, Sb 22%"}, {"frequency_cm-1": 162, "symmetry": "B2", "area_percent_of_strongest": 2, "kinetic_energy_and_motion": "S 84%"}, {"frequency_cm-1": 167, "symmetry": "A1", "area_percent_of_strongest": 17, "kinetic_energy_and_motion": "S 77%"}, {"frequency_cm-1": 169, "symmetry": "B1", "area_percent_of_strongest": 9, "kinetic_energy_and_motion": "S 79%, Li 20%"}, {"frequency_cm-1": 174, "symmetry": "A2", "area_percent_of_strongest": "<1", "kinetic_energy_and_motion": "S 87%"}, {"frequency_cm-1": 179, "symmetry": "A2", "area_percent_of_strongest": 6, "kinetic_energy_and_motion": "S 84%"}, {"frequency_cm-1": 181, "symmetry": "A1", "area_percent_of_strongest": 13, "kinetic_energy_and_motion": "S 69%, Sb 16%, Li 15%"}, {"frequency_cm-1": 182, "symmetry": "B1", "area_percent_of_strongest": "<1", "kinetic_energy_and_motion": "S 76%, Li 21%"}, {"frequency_cm-1": 182, "symmetry": "A2", "area_percent_of_strongest": "<1", "kinetic_energy_and_motion": "S 62%, Li 35%"}, {"frequency_cm-1": 183, "symmetry": "B2", "area_percent_of_strongest": "<1", "kinetic_energy_and_motion": "S 64%, Li 34%"}, {"frequency_cm-1": 196, "symmetry": "B1", "area_percent_of_strongest": "<1", "kinetic_energy_and_motion": "Li 69%, S 25%; stretches Li–S"}, {"frequency_cm-1": 198, "symmetry": "A1", "area_percent_of_strongest": 5, "kinetic_energy_and_motion": "S 74%, Li 25%"}, {"frequency_cm-1": 199, "symmetry": "B2", "area_percent_of_strongest": 7, "kinetic_energy_and_motion": "S 79%, Li 19%"}, {"frequency_cm-1": 206, "symmetry": "A2", "area_percent_of_strongest": 12, "kinetic_energy_and_motion": "S 67%, Li 31%"}, {"frequency_cm-1": 219, "symmetry": "B2", "area_percent_of_strongest": 2, "kinetic_energy_and_motion": "S 92%"}, {"frequency_cm-1": 231, "symmetry": "A1", "area_percent_of_strongest": 6, "kinetic_energy_and_motion": "Li 68%, S 32%; stretches Li–S"}, {"frequency_cm-1": 236, "symmetry": "B1", "area_percent_of_strongest": 1, "kinetic_energy_and_motion": "Li 75%, S 24%; stretches Li–S"}, {"frequency_cm-1": 249, "symmetry": "B2", "area_percent_of_strongest": "<1", "kinetic_energy_and_motion": "Li 89%; stretches Li–S"}, {"frequency_cm-1": 259, "symmetry": "A2", "area_percent_of_strongest": 6, "kinetic_energy_and_motion": "Li 66%, S 32%; stretches Li–S"}, {"frequency_cm-1": 260, "symmetry": "A2", "area_percent_of_strongest": "<1", "kinetic_energy_and_motion": "Li 83%; stretches Li–S"}, {"frequency_cm-1": 260, "symmetry": "A1", "area_percent_of_strongest": "<1", "kinetic_energy_and_motion": "Li 85%; stretches Li–S"}, {"frequency_cm-1": 263, "symmetry": "B2", "area_percent_of_strongest": 3, "kinetic_energy_and_motion": "Li 74%, S 26%; stretches Li–S"}, {"frequency_cm-1": 264, "symmetry": "B1", "area_percent_of_strongest": 1, "kinetic_energy_and_motion": "Li 79%, S 19%; stretches Li–S"}, {"frequency_cm-1": 276, "symmetry": "A2", "area_percent_of_strongest": "<1", "kinetic_energy_and_motion": "Li 77%, S 23%; stretches Li–S"}, {"frequency_cm-1": 281, "symmetry": "B2", "area_percent_of_strongest": "<1", "kinetic_energy_and_motion": "Li 55%, S 41%; stretches Li–S"}, {"frequency_cm-1": 283, "symmetry": "A1", "area_percent_of_strongest": 12, "kinetic_energy_and_motion": "Li 49%, S 43%"}, {"frequency_cm-1": 284, "symmetry": "B1", "area_percent_of_strongest": 6, "kinetic_energy_and_motion": "Li 76%, S 23%; stretches Li–S"}, {"frequency_cm-1": 293, "symmetry": "A1", "area_percent_of_strongest": 26, "kinetic_energy_and_motion": "S 60%, Li 31%; stretches Sb–S"}, {"frequency_cm-1": 296, "symmetry": "A2", "area_percent_of_strongest": 18, "kinetic_energy_and_motion": "S 51%, Li 38%; stretches Sb–S and Li–S"}, {"frequency_cm-1": 303, "symmetry": "A2", "area_percent_of_strongest": "<1", "kinetic_energy_and_motion": "Li 63%, S 32%; stretches Li–S"}, {"frequency_cm-1": 305, "symmetry": "B2", "area_percent_of_strongest": 36, "kinetic_energy_and_motion": "S 54%, Li 37%; stretches Sb–S and Li–S"}, {"frequency_cm-1": 306, "symmetry": "A1", "area_percent_of_strongest": 19, "kinetic_energy_and_motion": "Li 83%, S 16%; stretches Li–S"}, {"frequency_cm-1": 306, "symmetry": "B1", "area_percent_of_strongest": 8, "kinetic_energy_and_motion": "Li 48%, S 43%"}, {"frequency_cm-1": 308, "symmetry": "A2", "area_percent_of_strongest": 24, "kinetic_energy_and_motion": "S 54%, Li 34%; stretches Sb–S and Li–S"}, {"frequency_cm-1": 316, "symmetry": "A1", "area_percent_of_strongest": 16, "kinetic_energy_and_motion": "Li 52%, S 43%; stretches Li–S"}, {"frequency_cm-1": 316, "symmetry": "B1", "area_percent_of_strongest": 1, "kinetic_energy_and_motion": "Li 86%; stretches Li–S"}, {"frequency_cm-1": 317, "symmetry": "B2", "area_percent_of_strongest": 2, "kinetic_energy_and_motion": "Li 67%, S 28%; stretches Li–S"}, {"frequency_cm-1": 322, "symmetry": "B1", "area_percent_of_strongest": 2, "kinetic_energy_and_motion": "S 66%, Li 22%; stretches Sb–S"}, {"frequency_cm-1": 325, "symmetry": "B2", "area_percent_of_strongest": 11, "kinetic_energy_and_motion": "Li 63%, S 31%; stretches Li–S"}, {"frequency_cm-1": 327, "symmetry": "A1", "area_percent_of_strongest": 20, "kinetic_energy_and_motion": "Li 55%, S 37%; stretches Li–S"}, {"frequency_cm-1": 332, "symmetry": "B2", "area_percent_of_strongest": 9, "kinetic_energy_and_motion": "Li 64%, S 26%"}, {"frequency_cm-1": 337, "symmetry": "B2", "area_percent_of_strongest": 8, "kinetic_energy_and_motion": "S 74%, Li 15%; stretches Sb–S"}, {"frequency_cm-1": 339, "symmetry": "A2", "area_percent_of_strongest": 6, "kinetic_energy_and_motion": "Li 74%, S 25%; stretches Li–S"}, {"frequency_cm-1": 339, "symmetry": "A1", "area_percent_of_strongest": 100, "kinetic_energy_and_motion": "S 55%, Li 38%"}, {"frequency_cm-1": 342, "symmetry": "B1", "area_percent_of_strongest": 16, "kinetic_energy_and_motion": "S 54%, Li 37%; stretches Li–S and Sb–S"}, {"frequency_cm-1": 349, "symmetry": "B1", "area_percent_of_strongest": 2, "kinetic_energy_and_motion": "S 49%, Li 41%"}, {"frequency_cm-1": 354, "symmetry": "A2", "area_percent_of_strongest": 3, "kinetic_energy_and_motion": "S 64%, Li 28%; stretches Sb–S and Li–S"}, {"frequency_cm-1": 357, "symmetry": "A1", "area_percent_of_strongest": 63, "kinetic_energy_and_motion": "Li 60%, S 36%; stretches Li–S"}, {"frequency_cm-1": 361, "symmetry": "B2", "area_percent_of_strongest": 8, "kinetic_energy_and_motion": "Li 81%, S 17%; stretches Li–S"}, {"frequency_cm-1": 365, "symmetry": "B2", "area_percent_of_strongest": 1, "kinetic_energy_and_motion": "Li 88%; stretches Li–S"}, {"frequency_cm-1": 368, "symmetry": "A2", "area_percent_of_strongest": "<1", "kinetic_energy_and_motion": "Li 72%, S 23%; stretches Li–S"}, {"frequency_cm-1": 372, "symmetry": "A1", "area_percent_of_strongest": 5, "kinetic_energy_and_motion": "Li 90%; stretches Li–S"}, {"frequency_cm-1": 380, "symmetry": "A2", "area_percent_of_strongest": 2, "kinetic_energy_and_motion": "Li 76%, S 18%; stretches Li–S"}, {"frequency_cm-1": 383, "symmetry": "B1", "area_percent_of_strongest": "<1", "kinetic_energy_and_motion": "Li 71%, S 24%; stretches Li–S"}, {"frequency_cm-1": 394, "symmetry": "A2", "area_percent_of_strongest": "<1", "kinetic_energy_and_motion": "Li 90%; stretches Li–S"}, {"frequency_cm-1": 395, "symmetry": "A1", "area_percent_of_strongest": 5, "kinetic_energy_and_motion": "Li 92%; stretches Li–S"}, {"frequency_cm-1": 398, "symmetry": "B1", "area_percent_of_strongest": "<1", "kinetic_energy_and_motion": "Li 76%, S 23%; stretches Li–S"}, {"frequency_cm-1": 401, "symmetry": "B1", "area_percent_of_strongest": "<1", "kinetic_energy_and_motion": "Li 90%; stretches Li–S"}, {"frequency_cm-1": 407, "symmetry": "B2", "area_percent_of_strongest": "<1", "kinetic_energy_and_motion": "Li 87%; stretches Li–S"}], "optical_modes_by_where_symmetry_allows_them": {"Raman": "21A2", "Raman and infrared": "20A1 + 20B1 + 20B2"}, "mean_electronic_permittivity": 5.03}, "ground_state": {"method": "r²SCAN", "program": "dft", "energy_above_hull_meV_per_atom": 0, "magnetic_order": "none"}, "notes_on_the_results": {"notes": ["In the vibration at 339 cm⁻¹, with the largest move of an atom taken as 0.1 Å, the first-order changes of length include −0.07 to +0.09 Å for Li–S (2.43 to 2.78 Å long, and changing most at 2.59) and −0.07 to −0.03 Å for Sb–S (2.44 to 2.46 Å long).", "For the three strongest lines, the sites with at least 15% of the kinetic energy are: S2 (25%), S1 (21%) and Li2 (17%) in the A1 line at 339 cm⁻¹; Li2 (46%) and S3 (29%) in the A1 line at 357 cm⁻¹; S3 (34%), Li2 (21%) and S2 (18%) in the B2 line at 305 cm⁻¹. An element's sites are numbered in the structure's order.", "With a least direct gap of only 2.79 eV in r²SCAN, the Raman strengths are rough, and in our test a gap of 1.2 eV gave ZnO the wrong strongest line. They grow fast as a gap narrows, so any error in the gap shows in them, and a laser of 2.33 eV that is near the real gap, or above it, gives other strengths, by resonance.", "Polar modes are given at their transverse frequencies, with only the Raman area that is scattered within about 15 cm⁻¹ of those. Their longitudinal and oblique waves scatter at other frequencies, up to 446 cm⁻¹, and are left out of the lines, the total and the shares.", "The remaining notes are on the crystal's structure and ground state.", "Learned potentials relaxed some other structures of this formula and put them higher, and DFT didn't calculate them, so one may still be lower."]}, "run_times": {"this_property": ["r²SCAN DFPT Γ-point phonons, permittivity and Born charges with their ground state (28 atoms, 36 k-points, further k-points of its own for the field's response): 3.4 min on 16 vCPUs (Intel Xeon).", "r²SCAN DFPT Raman tensors and χ⁽²⁾ with their ground state (28 atoms, 36 k-points, further k-points of its own for the field's response): 7.7 min on 16 vCPUs (Intel Xeon).", "Together these used 3.0 vCPU-hours."]}}